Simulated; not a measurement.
{"material": "amorphous SiO₂/largely crystalline HfO₂ with an oxide layer of 75% Po and 25% La", "family": "dipole layers between amorphous silica and largely crystalline hafnia", "design": {"dopant": "La", "codopant": "Po", "share": 75}, "added_cations_1e14_per_cm2": {"La": 1.81, "Po": 5.44}, "method": "Learned potentials made this structure. NEP89 quenched the two films, and PET-MAD relaxed them, and then, with every mass set to 25 u, melted the middle of the stack at 5000 K, held it at 3200 K for 4.5 ps, cooled it to 1400 K in 9 ps and then to 100 K, and relaxed it. r²SCAN at 500 eV (PAW, Γ point, dipole correction) then relaxed it for up to 12 steps, towards 0.12 eV/Å. Atoms tagged 0 stayed where the potentials put them, and those tagged 2 moved as one body. The undoped stacks' and crystalline oxides' values were calculated beforehand in the DFT code, with the same PAW files. A threshold shift is the vacuum step of a blank, which is the same stack with a layer of HfO₂, less this stack's.", "check_against_measurements": "This method missed its check: for six elements, differences between mean shifts were 0.32 V off, where 0.25 was allowed and predicting no change gives 0.44. That supports a large change's direction, and not its size. The other quantities are unchecked. No measured shift was compared for Po.", "limits": "There is no silicon channel, gate metal or fixed charge, and the layer was put at the interface by hand. The potentials have no explicit long-range electrostatics. PET-MAD's energies favour large dipoles more than r²SCAN's do, so it probably exaggerates differences between layers. The slab's free faces can set its gap. The melt's height is fixed by an assumed volume for each oxide, which the added thickness mostly repeats.", "note": "This is one small glass. Its step scatters from glass to glass by 0.6 to 1.2 V, depending on the layer, so only the mean of many is a prediction. A state's shares are as the DFT code divides it among the atoms, and another division would give other shares.", "zero_of_the_shifts": "The blank only adds HfO₂ to HfO₂, which should shift nothing, yet its vacuum step lies 0.26 ± 0.05 V from that of the stack with no layer, for an unknown cause. So the zero of these shifts is unsure by about that much, and those from the blank were mostly more negative than the measured ones.", "threshold_shift_of_all_cells_V": {"mean": -0.697, "standard_error": 0.066, "cells": 127, "mean_from_the_stack_with_no_layer": -0.438}, "r2SCAN": {"vacuum_step_hafnia_less_silica_eV": 0.273, "slab_gap_eV": 2.1, "highest_filled_state_shares": {"Si": 0.0, "O": 0.95, "Hf": 0.05, "Po": 0.0, "La": 0.0}, "lowest_empty_state_shares": {"Si": 0.03, "O": 0.49, "Hf": 0.01, "Po": 0.46, "La": 0.02}, "threshold_shift_V": -2.248, "largest_force_left_eV_per_angstrom": 0.227, "dopants": {"La": {"effective_coordination_number": 4.06, "oxygen_bond_angstrom": 2.38, "share_of_its_oxygens_on_Si": 0.67, "share_of_its_oxygens_on_Hf": 0.22}, "Po": {"effective_coordination_number": 3.86, "oxygen_bond_angstrom": 2.103, "share_of_its_oxygens_on_Si": 0.59, "share_of_its_oxygens_on_Hf": 0.18}}, "Si_O_Si_bridges": 36, "oxygens_on_one_Si": 24, "O_O_bonds": 0}, "structure_from_the_learned_potentials": {"cell_angstrom": [10.5, 10.5, 30.0], "elements": "Si Si O O O Si O Si Si O O Si O O Si O O O O O O Si O O Si Si Si Si O O O Si O O O O Si O Si O O O O O Si O O O Si O O Si O Si O O Si O O O Si O Si O O O O O Si O Si O O O O Hf O Hf O Hf O O Hf O Hf Hf O O Hf O O O Hf O Hf O Hf O O O Hf O Hf O Hf Hf O Hf O O O O O O O O O O O O Hf O O O O Hf Hf O O Hf O O O Hf Hf Hf O Hf O O Hf O O O O O O O Po O Po Po O O Po Po O Po La O La O O O O O O", "tags": "01101100010001111011011010111101100111011111110010010011101000001100010021211111222212222112121221111122111221211121212122121212122221222111221111111111111111111111111", "positions_angstrom": [[5.265, 9.789, 6.373], [7.465, 5.831, 9.366], [0.164, 6.558, 10.459], [4.364, 3.748, 6.778], [8.462, 5.249, 10.522], [0.834, 7.646, 11.464], [2.082, 4.79, 7.429], [4.171, 7.804, 8.387], [0.012, 1.104, 7.1], [5.657, 9.092, 13.532], [4.382, 6.175, 8.106], [0.307, 8.926, 6.108], [2.952, 1.602, 7.583], [9.697, 4.174, 15.073], [7.446, 8.319, 10.766], [0.039, 4.229, 11.724], [8.276, 5.895, 16.737], [5.263, 8.869, 7.751], [10.064, 8.712, 18.166], [1.8, 6.635, 12.31], [6.665, 4.502, 8.899], [2.949, 9.38, 10.587], [1.806, 2.924, 9.358], [0.81, 10.486, 6.212], [10.464, 10.246, 17.654], [8.231, 9.89, 6.345], [4.291, 9.928, 13.323], [2.744, 5.865, 13.376], [1.799, 6.499, 16.635], [7.423, 7.296, 18.615], [0.596, 0.721, 8.598], [7.065, 5.829, 17.837], [3.377, 9.32, 12.122], [3.448, 6.298, 5.737], [4.139, 8.991, 5.447], [6.6, 9.698, 10.653], [6.812, 7.986, 13.771], [4.696, 0.912, 12.817], [2.056, 1.378, 8.916], [1.483, 8.731, 10.471], [8.878, 8.329, 9.967], [8.958, 0.149, 11.63], [6.602, 7.029, 10.094], [5.205, 1.987, 20.715], [10.075, 5.054, 10.388], [7.992, 4.311, 13.162], [1.498, 8.148, 5.318], [10.365, 4.466, 8.905], [7.423, 0.338, 17.296], [6.758, 9.815, 5.687], [2.825, 8.132, 7.528], [6.308, 3.13, 9.718], [8.307, 6.558, 8.198], [2.994, 7.885, 5.92], [3.953, 8.317, 9.881], [2.857, 0.427, 9.996], [2.399, 3.837, 15.579], [8.932, 0.849, 6.737], [7.648, 7.914, 12.335], [9.318, 9.075, 5.419], [3.603, 5.219, 6.998], [0.397, 2.699, 6.99], [4.455, 2.186, 7.385], [5.073, 0.924, 6.548], [5.55, 3.29, 11.144], [0.009, 8.444, 12.608], [5.297, 2.321, 8.784], [10.45, 8.149, 7.527], [1.056, 3.74, 8.098], [2.796, 2.388, 14.968], [9.045, 8.014, 8.356], [8.076, 9.159, 7.778], [2.068, 5.764, 24.623], [6.858, 9.31, 17.364], [9.064, 5.764, 24.619], [3.769, 6.233, 17.301], [7.305, 0.828, 18.814], [3.775, 6.29, 20.586], [5.728, 6.028, 17.023], [7.075, 1.231, 20.721], [9.057, 2.954, 24.679], [2.063, 0.513, 24.629], [0.315, 1.805, 24.257], [0.319, 0.552, 22.673], [5.763, 8.645, 19.243], [9.07, 9.642, 23.159], [9.069, 0.515, 24.631], [0.314, 3.278, 22.871], [3.816, 7.053, 24.255], [10.09, 7.22, 15.678], [7.2, 4.817, 19.046], [5.565, 8.203, 24.682], [7.644, 6.111, 20.589], [5.561, 0.513, 24.615], [0.34, 5.328, 20.418], [7.324, 0.546, 22.673], [2.067, 4.391, 23.152], [9.292, 9.742, 21.079], [3.515, 5.037, 18.933], [2.034, 9.712, 20.968], [3.665, 3.343, 20.186], [1.22, 3.803, 16.648], [9.061, 4.389, 23.153], [7.302, 5.8, 22.673], [0.261, 1.704, 20.651], [3.686, 0.437, 20.432], [3.538, 8.353, 16.675], [5.559, 4.393, 23.156], [2.068, 2.955, 24.68], [1.671, 7.045, 20.406], [2.066, 8.206, 24.681], [9.414, 7.113, 20.603], [4.189, 7.469, 18.963], [3.496, 1.924, 18.728], [7.32, 8.524, 22.87], [10.297, 5.729, 18.561], [5.561, 5.761, 24.634], [0.45, 3.4, 19.803], [3.804, 0.544, 22.668], [1.081, 1.016, 12.636], [5.566, 9.635, 23.152], [5.558, 2.954, 24.68], [8.992, 4.687, 21.143], [3.817, 8.52, 22.862], [5.678, 9.909, 20.932], [3.811, 1.804, 24.249], [0.044, 5.437, 16.724], [3.813, 3.268, 22.854], [5.108, 4.636, 21.001], [7.315, 7.053, 24.257], [0.319, 8.524, 22.86], [0.32, 5.801, 22.668], [7.308, 3.274, 22.86], [0.222, 8.617, 20.29], [0.319, 7.057, 24.251], [2.067, 9.641, 23.154], [3.82, 5.797, 22.671], [8.55, 7.961, 16.746], [6.635, 1.297, 16.239], [0.331, 0.467, 19.037], [7.311, 1.807, 24.251], [9.071, 8.203, 24.683], [2.289, 4.658, 21.106], [3.355, 6.982, 14.337], [4.353, 10.024, 18.743], [8.195, 1.539, 13.753], [3.806, 4.895, 12.627], [8.822, 2.019, 20.944], [10.073, 10.433, 13.3], [7.798, 8.449, 14.942], [7.48, 2.947, 14.987], [2.019, 8.269, 15.422], [3.344, 10.015, 14.617], [1.782, 4.748, 14.17], [5.973, 5.02, 12.565], [9.765, 5.308, 13.445], [6.237, 6.499, 14.055], [7.054, 0.977, 11.7], [2.971, 2.392, 12.691], [5.74, 3.47, 13.936], [3.577, 0.649, 16.844], [9.044, 0.141, 16.858], [7.595, 2.158, 10.04], [3.692, 4.608, 16.072], [2.353, 1.927, 20.986], [5.846, 7.198, 20.746], [1.22, 10.257, 16.636]]}, "structure_after_r2SCAN": {"cell_angstrom": [10.5, 10.5, 30.0], "elements": "Si Si O O O Si O Si Si O O Si O O Si O O O O O O Si O O Si Si Si Si O O O Si O O O O Si O Si O O O O O Si O O O Si O O Si O Si O O Si O O O Si O Si O O O O O Si O Si O O O O Hf O Hf O Hf O O Hf O Hf Hf O O Hf O O O Hf O Hf O Hf O O O Hf O Hf O Hf Hf O Hf O O O O O O O O O O O O Hf O O O O Hf Hf O O Hf O O O Hf Hf Hf O Hf O O Hf O O O O O O O Po O Po Po O O Po Po O Po La O La O O O O O O", "tags": "01101100010001111011011010111101100111011111110010010011101000001100010021211111222212222112121221111122111221211121212122121212122221222111221111111111111111111111111", "positions_angstrom": [[5.265, 9.789, 6.373], [7.481, 5.824, 9.375], [0.164, 6.628, 10.401], [4.364, 3.748, 6.778], [8.485, 5.257, 10.527], [0.919, 7.702, 11.364], [2.082, 4.79, 7.429], [4.171, 7.804, 8.387], [0.012, 1.104, 7.1], [5.864, 9.356, 13.527], [4.382, 6.175, 8.106], [0.307, 8.926, 6.108], [2.952, 1.602, 7.583], [10.055, 4.188, 15.008], [7.468, 8.348, 10.76], [0.123, 4.351, 11.75], [8.6, 5.835, 16.714], [5.263, 8.869, 7.751], [10.304, 8.961, 17.775], [1.981, 6.689, 12.067], [6.665, 4.502, 8.899], [3.029, 9.432, 10.574], [1.823, 2.927, 9.354], [0.81, 10.486, 6.212], [10.77, 10.543, 17.558], [8.231, 9.89, 6.345], [4.415, 10.084, 13.26], [2.889, 6.134, 13.288], [2.087, 6.689, 16.642], [7.678, 7.394, 18.406], [0.596, 0.721, 8.598], [7.385, 5.827, 17.822], [3.519, 9.393, 12.088], [3.448, 6.298, 5.737], [4.139, 8.991, 5.447], [6.67, 9.755, 10.692], [6.882, 8.097, 13.761], [4.821, 1.027, 12.625], [2.056, 1.378, 8.916], [1.547, 8.83, 10.405], [8.892, 8.362, 9.955], [9.082, 0.206, 11.606], [6.63, 7.041, 10.103], [5.549, 2.324, 20.636], [10.114, 5.088, 10.413], [8.146, 4.862, 13.471], [1.498, 8.148, 5.318], [10.365, 4.466, 8.905], [7.818, 0.603, 17.252], [6.758, 9.815, 5.687], [2.825, 8.132, 7.528], [6.194, 3.194, 9.781], [8.307, 6.558, 8.198], [2.994, 7.885, 5.92], [3.989, 8.313, 9.881], [2.941, 0.46, 9.946], [2.71, 4.077, 15.376], [8.932, 0.849, 6.737], [7.7, 7.931, 12.322], [9.318, 9.075, 5.419], [3.603, 5.219, 6.998], [0.397, 2.699, 6.99], [4.455, 2.186, 7.385], [5.073, 0.924, 6.548], [5.319, 3.527, 11.084], [0.185, 8.514, 12.575], [5.297, 2.321, 8.784], [10.45, 8.149, 7.527], [1.056, 3.74, 8.098], [3.059, 2.686, 14.64], [9.045, 8.014, 8.356], [8.076, 9.159, 7.778], [2.426, 6.108, 24.552], [7.43, 9.515, 17.268], [9.422, 6.108, 24.549], [4.141, 6.39, 17.206], [7.497, 0.992, 18.768], [4.124, 6.592, 20.501], [6.047, 5.816, 16.984], [7.405, 1.553, 20.665], [9.415, 3.299, 24.608], [2.42, 0.858, 24.558], [0.673, 2.15, 24.186], [0.677, 0.896, 22.602], [6.163, 8.942, 19.17], [9.428, 9.987, 23.089], [9.426, 0.86, 24.56], [0.672, 3.623, 22.8], [4.174, 7.398, 24.184], [10.323, 7.048, 15.418], [7.571, 4.976, 19.135], [5.923, 8.548, 24.611], [8.026, 6.421, 20.542], [5.919, 0.858, 24.545], [0.708, 5.638, 20.338], [7.681, 0.891, 22.602], [2.424, 4.736, 23.081], [9.621, 10.058, 21.013], [3.757, 5.288, 18.822], [2.412, 10.026, 20.917], [3.987, 3.642, 20.109], [1.676, 3.92, 16.583], [9.419, 4.734, 23.082], [7.66, 6.144, 22.602], [0.614, 2.007, 20.579], [4.059, 0.726, 20.383], [3.934, 8.491, 16.56], [5.917, 4.738, 23.085], [2.426, 3.3, 24.609], [2.026, 7.37, 20.277], [2.424, 8.55, 24.61], [9.756, 7.459, 20.444], [4.713, 7.621, 18.804], [3.863, 2.169, 18.648], [7.678, 8.869, 22.799], [10.594, 6.028, 18.474], [5.919, 6.106, 24.563], [0.818, 3.692, 19.691], [4.162, 0.889, 22.597], [1.308, 1.065, 12.329], [5.924, 9.98, 23.081], [5.916, 3.298, 24.609], [9.39, 5.02, 21.074], [4.175, 8.865, 22.792], [6.009, 10.238, 20.862], [4.169, 2.149, 24.178], [0.421, 5.473, 16.723], [4.171, 3.612, 22.784], [5.4, 4.988, 20.876], [7.673, 7.398, 24.186], [0.677, 8.869, 22.789], [0.678, 6.146, 22.597], [7.666, 3.618, 22.79], [0.599, 8.991, 20.289], [0.676, 7.402, 24.18], [2.425, 9.986, 23.083], [4.178, 6.142, 22.6], [8.826, 7.949, 16.681], [6.948, 1.485, 16.182], [0.667, 0.522, 19.056], [7.669, 2.152, 24.18], [9.429, 8.548, 24.612], [2.641, 4.988, 21.028], [3.371, 7.378, 14.136], [4.661, 10.219, 18.675], [8.491, 1.845, 13.649], [4.002, 5.135, 12.676], [9.171, 2.317, 20.768], [10.363, 10.568, 13.143], [7.967, 8.388, 14.898], [7.826, 3.172, 14.978], [2.282, 8.497, 15.518], [3.504, 10.219, 14.569], [1.922, 5.062, 14.126], [6.133, 5.145, 12.639], [10.061, 5.567, 13.589], [6.055, 6.722, 13.988], [7.172, 0.968, 11.829], [3.195, 2.646, 12.402], [6.046, 3.514, 13.86], [3.949, 0.924, 16.826], [9.439, 0.773, 16.881], [7.462, 2.255, 10.254], [3.991, 4.928, 15.751], [2.712, 2.224, 20.894], [6.272, 7.577, 20.68], [1.58, 10.59, 16.605]]}, "run_times": ["melt and quench of 2 cells with the learned potential PET-MAD, 64 runs (167 atoms): 2,121 to 5,614 s each on 4 vCPUs (AMD EPYC, Intel Xeon).", "r²SCAN relaxation, 128 runs (167 atoms): 525 to 2,650 s each on 16 vCPUs (AMD EPYC, Intel Xeon).", "HSE06 single point, 4 runs (167 atoms): 605 to 1,013 s each on 16 vCPUs (AMD EPYC)."]}